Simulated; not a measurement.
{"formula": "Rb2BaHg2Se4", "space_group": "C2/m", "property": "spin–orbit splittings at the band edges", "method": {"name": "r²SCAN with spin–orbit coupling", "program": "dft", "known_error": "In our tests on 11 semiconductors with no atom heavier than tellurium, r²SCAN's split-off energies were typically 5% under the measured ones (in Carrier and Wei, arXiv:cond-mat/0403409), while its gaps are usually too narrow, and its spin splittings have had only one test against measurement (Sakano et al., arXiv:1205.3005)."}, "notes": ["The bands, and so the gap, were made self-consistent with spin–orbit coupling, with no atom moved.", "The crystal has an inversion, which with time reversal keeps every level twofold, so no band's spins are split.", "The remaining notes are on the crystal's structure and ground state.", "Without spin–orbit coupling, a narrow gap in r²SCAN+rVV10 of a compound of Sb, Te, Hg or Tl can be too wide as well as too narrow."], "values": {"r²SCAN_gap_without_the_coupling_eV": 1.18, "r²SCAN_gap_with_the_coupling_eV": 1.11, "valence_top_at": "Γ", "conduction_bottom_at": "Γ", "valence_spin_splitting_meV": 0, "valence_spin_splitting_coefficient_α_eV_Å": 0, "conduction_spin_splitting_meV": 0, "conduction_spin_splitting_coefficient_α_eV_Å": 0}, "structure": {"cell": {"a": 17.005, "b": 4.46, "c": 8.26, "beta": 110.19}, "sites": [["Rb", "4i", 0.1278, 0, 0.5555], ["Ba", "2a", 0, 0, 0], ["Hg", "4i", 0.3329, 0, 0.0162], ["Se", "4i", 0.2109, 0, 0.189], ["Se", "4i", 0.4767, 0, 0.2623]], "relaxed_in": "r²SCAN+rVV10", "starting_structure": "a calculated one from the Alexandria database"}, "ground_state": {"method": "r²SCAN+rVV10", "program": "dft", "energy_above_hull_meV_per_atom": 15, "magnetic_order": "none"}, "notes_on_the_results": {"notes": ["Without the coupling, neither edge is a threefold level that lies clear of the other bands, so no split-off energy is given."]}, "run_times": {"this_property": ["r²SCAN single point, 2 runs (9 atoms): 9 s (36 k-points) and 20 s (144 k-points) on 4 vCPUs (Intel Xeon).", "r²SCAN single point with band energies (9 atoms, 36 k-points, bands at 86 k-points): 11 s on 16 vCPUs (Intel Xeon).", "r²SCAN single point with band energies (9 atoms, 36 k-points, bands at 37 k-points): 16 s on 4 vCPUs (Intel Xeon).", "r²SCAN+SOC single point with band energies (9 atoms, 36 k-points, with a search for the band edges over many further k-points): 19 s on 16 vCPUs (Intel Xeon).", "Together these used 11 vCPU-minutes."]}}